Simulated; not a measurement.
{"formula": "Pb2Cu(OH)2Cl3", "space_group": "I4_1/acd", "property": "spin–orbit splittings at the band edges", "method": {"name": "r²SCAN with spin–orbit coupling", "program": "dft", "known_error": "In our tests on 11 semiconductors with no atom heavier than tellurium, r²SCAN's split-off energies were typically 5% under the measured ones (in Carrier and Wei, arXiv:cond-mat/0403409), while its gaps are usually too narrow, and its spin splittings have had only one test against measurement (Sakano et al., arXiv:1205.3005)."}, "notes": ["The bands, and so the gap, were made self-consistent with spin–orbit coupling, with no atom moved.", "The crystal has an inversion, which with time reversal keeps every level twofold, so no band's spins are split.", "The remaining notes are on the crystal's structure and ground state.", "r²SCAN binds monovalent Cu in halides too weakly against divalent Cu and the metal, by 0.3 to 0.5 eV for each Cu atom in our tests against measurement. So it makes the real CuCl, CuBr and CuI unstable, and halides with less Cu too stable.", "r²SCAN+rVV10 puts Cu's and Ag's filled d levels too high, so such a compound's gap is typically 1 to 2 eV too narrow, and can close.", "With spin–orbit coupling a gap in r²SCAN+rVV10 is usually too narrow, so it needn't be nearer the real one than the gap without."], "caution": "The crystal's structure or ground state is in some doubt; see the notes after the results.", "structure": {"origin_choice": 2, "cell": {"a": 13.675, "c": 15.205}, "sites": [["Pb", "32g", 0.099, 0.1491, 0.4613], ["Cu", "16f", 0.3338, 0.5838, 0.125], ["O", "32g", 0.0705, 0.1796, 0.9432], ["H", "32g", 0.1138, 0.1382, 0.9775], ["Cl", "16e", 0.22, 0, 0.25], ["Cl", "32g", 0.0017, 0.0467, 0.1218]], "relaxed_in": "r²SCAN+rVV10", "starting_structure": "a measured one from the Crystallography Open Database"}, "values": {"r²SCAN_gap_without_the_coupling_eV": 2.05, "r²SCAN_gap_with_the_coupling_eV": 1.7, "valence_top_at": "Γ", "conduction_bottom_at": "Γ", "valence_spin_splitting_meV": 0, "valence_spin_splitting_coefficient_α_eV_Å": 0, "conduction_spin_splitting_meV": 0, "conduction_spin_splitting_coefficient_α_eV_Å": 0}, "ground_state": {"method": "r²SCAN+rVV10", "program": "dft", "energy_above_hull_meV_per_atom": 13, "magnetic_order": "none"}, "notes_on_the_results": {"notes": ["Without the coupling, neither edge is a threefold level that lies clear of the other bands, so no split-off energy is given.", "The remaining notes are on the crystal's structure and ground state.", "The ground state's band edges weren't searched for again with spin–orbit coupling, so its gap with that may be too wide."]}, "run_times": {"this_property": ["r²SCAN single point, 2 runs (80 atoms): 18 s (3×3×3 k-mesh) and 24 s (2×2×2 k-mesh) on 16 vCPUs (Intel Xeon).", "r²SCAN single point with band energies, 2 runs (80 atoms, 2×2×2 k-mesh): 21 s (bands at 3 k-points) and 1.7 min (bands at 28 k-points) on 16 vCPUs (Intel Xeon).", "r²SCAN+SOC single point with band energies (80 atoms, 2×2×2 k-mesh, with a search for the band edges over many further k-points): 2.1 min on 16 vCPUs (Intel Xeon).", "Together these used 78 vCPU-minutes."]}}